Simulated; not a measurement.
{"formula": "Tl2CeCl6", "space_group": "P2_1/c", "property": "spin–orbit splittings at the band edges", "method": {"name": "r²SCAN with spin–orbit coupling", "program": "dft", "known_error": "In our tests on 11 semiconductors with no atom heavier than tellurium, r²SCAN's split-off energies were typically 5% under the measured ones (in Carrier and Wei, arXiv:cond-mat/0403409), while its gaps are usually too narrow, and its spin splittings have had only one test against measurement (Sakano et al., arXiv:1205.3005)."}, "notes": ["The bands, and so the gap, were made self-consistent with spin–orbit coupling, with no atom moved.", "The crystal has an inversion, which with time reversal keeps every level twofold, so no band's spins are split.", "Coordinates of k are in the reciprocal axes of the conventional cell.", "The remaining notes are on the crystal's structure and ground state.", "Without spin–orbit coupling, the gap in r²SCAN+rVV10 of a halide of Tl or Pb is typically about 10% too narrow."], "caution": "The crystal's structure or ground state is in some doubt; see the notes after the results.", "structure": {"cell": {"a": 7.168, "b": 7.334, "c": 12.356, "beta": 124.5}, "sites": [["Tl", "4e", 0.2687, 0.0579, 0.7538], ["Ce", "2a", 0, 0, 0], ["Cl", "4e", 0.1806, 0.0069, 0.2527], ["Cl", "4e", 0.2365, 0.7071, 0.0338], ["Cl", "4e", 0.3316, 0.2041, 0.0359]], "relaxed_in": "r²SCAN+rVV10", "starting_structure": "a calculated one from the Alexandria database"}, "values": {"r²SCAN_gap_without_the_coupling_eV": 1.4, "r²SCAN_gap_with_the_coupling_eV": 1.32, "valence_top_at": "near k = (0, 0.25, 0)", "conduction_bottom_at": "near k = (0.33, 0.5, 0)", "valence_spin_splitting_meV": 0, "valence_spin_splitting_coefficient_α_eV_Å": 0, "conduction_spin_splitting_meV": 0, "conduction_spin_splitting_coefficient_α_eV_Å": 0}, "ground_state": {"method": "r²SCAN+rVV10", "program": "dft", "energy_above_hull_meV_per_atom": 18, "magnetic_order": "none"}, "notes_on_the_results": {"notes": ["Without the coupling, neither edge is a threefold level that lies clear of the other bands, so no split-off energy is given.", "The remaining notes are on the crystal's structure and ground state.", "The crystal's relaxation moved far from the starting structure."]}, "run_times": {"this_property": ["r²SCAN single point (18 atoms, 24 k-points): 16 s on 4 vCPUs (Intel Xeon).", "r²SCAN single point (18 atoms, 72 k-points): 10 s on 16 vCPUs (Intel Xeon).", "r²SCAN single point with band energies, 2 runs (18 atoms, 24 k-points): 12 s (bands at 53 k-points) and 14 s (bands at 36 k-points) on 16 vCPUs (Intel Xeon).", "r²SCAN+SOC single point with band energies (18 atoms, 24 k-points, with a search for the band edges over many further k-points): 13 s on 16 vCPUs (AMD EPYC).", "Together these used 14 vCPU-minutes."]}}